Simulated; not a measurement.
{"formula": "BaCdSbH", "space_group": "P4/nmm", "property": "electric field gradients and quadrupole couplings", "method": {"name": "r²SCAN+rVV10", "program": "dft", "known_error": "In our tests on 74 crystals, 83 quadrupole couplings of various elements lay typically 10% from the measured ones, and within 25% four times in five, though small ones can be far off."}, "notes": ["The gradients are for atoms at rest. Vzz is the tensor's principal value of largest size. A coupling is the size of eQVzz/h, for the isotope's tabulated quadrupole moment Q (Stone, IAEA, INDC(NDS)-0833, 2021).", "Spin–orbit coupling is left out, which can move the gradients at and beside Sb. In our tests it moved some heavy elements' by next to nothing, and Bi's in Bi₂Se₃ by over half.", "Our tests had no ²H.", "The remaining notes are on the crystal's structure and ground state.", "With spin–orbit coupling a gap in r²SCAN+rVV10 is usually too narrow, so it needn't be nearer the real one than the gap without."], "caution": "The crystal's structure or ground state is in some doubt; see the notes after the results.", "structure": {"origin_choice": 2, "cell": {"a": 4.66, "c": 9.205}, "sites": [["Ba", "2c", 0.25, 0.25, 0.3601], ["Cd", "2a", 0.75, 0.25, 0], ["Sb", "2c", 0.25, 0.25, 0.8052], ["H", "2b", 0.75, 0.25, 0.5]], "relaxed_in": "r²SCAN+rVV10", "starting_structure": "a calculated one, made by putting other elements into a structure from the Materials Project or the Crystallography Open Database and relaxing it with the learned potential PET-OMat"}, "values": {"sites": {"Ba": {"Vzz_1e21_V_per_m2": 7.26, "asymmetry": 0.0, "isotope": "137Ba", "quadrupole_coupling_size_MHz": 41.4, "highest_NQR_line_MHz": 20.7}, "Cd": {"Vzz_1e21_V_per_m2": -2.6, "asymmetry": 0.0}, "Sb": {"Vzz_1e21_V_per_m2": 3.22, "asymmetry": 0.0, "Vzz_axis": "along c", "isotope": "121Sb", "quadrupole_coupling_size_MHz": 42.3, "highest_NQR_line_MHz": 12.7}, "H": {"Vzz_1e21_V_per_m2": -0.08, "asymmetry": 0.0, "isotope": "2H", "quadrupole_coupling_size_MHz": 0.0056, "highest_NQR_line_MHz": 0.0042}}}, "ground_state": {"method": "r²SCAN+rVV10", "program": "dft", "energy_above_hull_meV_per_atom": 45, "magnetic_order": "none"}, "notes_on_the_results": {"notes": ["By Löwdin's projections, Sb's p orbital along the axis of Vzz holds 1.42 electrons, and the two across it 1.42 each on average. These counts move charge from anions to cations, so they compare only between sites with like neighbours, and to about 0.03 electron. In our tests an imbalance of under 0.2 electron followed the gradient poorly.", "The remaining notes are on the crystal's structure and ground state.", "The crystal lies 45 meV per atom above another structure of this formula, one from our own calculations in space group P3m1.", "In r²SCAN+rVV10, a gap as narrow as this crystal's is often half the real one, or less."]}, "run_times": {"this_property": ["r²SCAN+rVV10 single point with electric field gradients (8 atoms, 192 k-points): 20 s on 4 vCPUs (Intel Xeon).", "r²SCAN+rVV10 single point (8 atoms, 192 k-points): 24 s on 4 vCPUs (Intel Xeon).", "Together these used 2.9 vCPU-minutes."]}}